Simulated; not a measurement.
{"formula": "Y3Al5O12", "space_group": "Ia-3d", "property": "a dopant's or impurity's charge states, levels and formation energy", "of": {"defect": "Au on Al's site", "site": ["Al", "24d", 0.375, 0, 0.25]}, "series": ["Guests on Al's site in Y3Al5O12 (Ia-3d)", "Au on Al's site in different crystals"], "results": {"r²SCAN": {"method": {"name": "r²SCAN supercell at one k-point, searched from several starting structures in PBEsol, corrected for its size, and set against HSE06's band edges", "program": "VASP 6.6.1 for the supercells and the alignment of the band edges, and our DFT code for the host's permittivities, gap in HSE06 and competing phases, with our own scripts for the search, the relaxations and the size correction", "known_error": "As it's run here, against 33 measured levels of 4d and 5d metals on a site (21 in Si or Ge), this method was 0.18 eV off on average, or 14% of the gap (35% at worst), and mostly too high, where guessing mid-gap is 26% off. Any that it didn't find in the gap (5) count as at its edge. That passed our mark. The tests of the method as it's run here weren't blind: the calculation, and our rules for which values count, were refined after results on those cases had been seen, though nothing was fitted to them. Formation energies were checked only for 8 interstitial 3d metals in Si, and were 0.43 eV (16%) from measured ones on average, and mostly too low.", "formation_energies": "They are VASP's, all lowered by 0.09 eV, which is our DFT code's difference from it on single points at a charge of −1, each with its own elements. That is because VASP's PAW files here are lighter."}, "values": {"host_band_gap_in_HSE06_eV": 6.25, "stable_charges": [3, 2, 1, 0, -1, -2], "further_charges_may_be_stable": true, "transition_levels": [{"charges": "+3/+2", "above_valence_band_eV": 0.0, "below_conduction_band_eV": 6.25}, {"charges": "+2/+1", "above_valence_band_eV": 0.68, "below_conduction_band_eV": 5.57}, {"charges": "+1/0", "above_valence_band_eV": 1.64, "below_conduction_band_eV": 4.61}, {"charges": "0/-1", "above_valence_band_eV": 2.97, "below_conduction_band_eV": 3.29}, {"charges": "-1/-2", "above_valence_band_eV": 3.62, "below_conduction_band_eV": 2.63}], "formation_energy_with_fermi_level_at_valence_band_top_eV": {"+3": 1.26, "+2": 1.26, "+1": 1.95, "0": 3.59, "-1": 6.56, "-2": 10.18}, "formation_energy_with_fermi_level_in_mid_gap_eV": 3.43, "growth_for_these_energies": {"favours_the_defect": "most", "chemical_potentials_from_elements_at_0_K_eV": {"Au": 0.0, "Al": -6.85}, "in_equilibrium_with": ["elemental Au", "O₂ gas at 1000 K and 1 bar", "solid YAlO₃ from the Materials Project"]}, "unpaired_electrons": {"+3": 1, "+2": 2, "+1": 1, "0": 0, "-1": 1, "-2": 0}, "capture_of_a_carrier": {"charge_before": 0, "captures": "electron", "zero_phonon_line_eV": 3.29, "relaxation_energy_eV": 1.67, "mean_phonon_energy_meV": 59, "huang_rhys_factor": 28.5, "classical_barrier_to_nonradiative_capture_eV": 0.39, "emission_peak_if_radiative_eV": 1.61, "emission_width_at_300_K_eV": 0.82}}, "bader_charges": {"method": "Bader's partition of r²SCAN's density in our DFT code, on VASP's structures and spins, in units of e. They are usually much smaller than formal charges.", "by_the_cell's_charge": {"+3": {"guest": 1.49, "atom_that_it_replaces": 2.57, "nearest_neighbours": [{"element": "O", "count": 5, "mean_charge": -1.14, "in_the_perfect_crystal": -1.64}]}, "+2": {"guest": 1.33, "atom_that_it_replaces": 2.57, "nearest_neighbours": [{"element": "O", "count": 4, "mean_charge": -1.21, "in_the_perfect_crystal": -1.64}]}, "+1": {"guest": 1.23, "atom_that_it_replaces": 2.57, "nearest_neighbours": [{"element": "O", "count": 4, "mean_charge": -1.29, "in_the_perfect_crystal": -1.64}]}, "0": {"guest": 1.11, "atom_that_it_replaces": 2.57, "nearest_neighbours": [{"element": "O", "count": 4, "mean_charge": -1.32, "in_the_perfect_crystal": -1.64}]}, "−1": {"guest": 0.73, "atom_that_it_replaces": 2.57, "nearest_neighbours": [{"element": "O", "count": 3, "mean_charge": -1.33, "in_the_perfect_crystal": -1.64}]}, "−2": {"guest": 0.36, "atom_that_it_replaces": 2.57, "nearest_neighbours": [{"element": "O", "count": 2, "mean_charge": -1.37, "in_the_perfect_crystal": -1.64}]}}}, "second_code": {"method": "Our DFT code repeated the stable states in r²SCAN as single points on VASP's structures and spins, with its own PAW files and its own energies of the elements. It then searched each for a lower electronic state, with the spin free and the atoms held. The structures, the band edges, any change in a larger supercell and any hydrogen-like estimate are taken from the first calculation, so those aren't checked.", "levels_above_valence_band": {"(+3/+2)": {"VASP_eV": 0.0, "dft_eV": 0.02, "difference_as_percent_of_the_gap": 0.2}, "(+2/+1)": {"VASP_eV": 0.68, "dft_eV": 0.7, "difference_as_percent_of_the_gap": 0.4}, "(+1/0)": {"VASP_eV": 1.64, "dft_eV": 1.64, "difference_as_percent_of_the_gap": 0.0}, "(0/−1)": {"VASP_eV": 2.97, "dft_eV": 3.01, "difference_as_percent_of_the_gap": 0.6}, "(−1/−2)": {"VASP_eV": 3.62, "dft_eV": 3.62, "difference_as_percent_of_the_gap": -0.1}}, "formation_energy_from_the_elements_in_mid_gap": {"VASP_eV": 10.36, "dft_eV": 10.28, "difference_as_percent": -0.8}, "search_by_charge": {"+3": "It found no state more than 0.05 eV lower.", "+2": "It found no state more than 0.05 eV lower.", "+1": "It found no state more than 0.05 eV lower.", "0": "It found no state more than 0.05 eV lower.", "−1": "It found no state more than 0.05 eV lower.", "−2": "It found no state more than 0.05 eV lower."}}, "g0w0": {"method": "Our DFT code ran G₀W₀ from r²SCAN, without spin–orbit coupling, on the host's own cell, with a k-mesh of 2×2×2, and on the defect's closed shells, with the supercell's 80 sites and one k-point. A closed shell's quasiparticle gives the level with the atoms held, and our own code corrects that for the cell's size, taking its charge as a point. VASP's energy of the relaxation that follows is added where an electron leaves, and subtracted where one arrives. A level that takes several electrons at once is the mean of its steps. These levels weren't converged in the cell's size or checked against measurements, and a d or f level can depend strongly on the functional from which G₀W₀ starts.", "host's_gap_eV": 7.38, "levels": {"(+1/0)": {"r²SCAN's_level_as_percent_of_HSE06's_gap": 26, "G₀W₀'s_level_above_its_valence_band_eV": 1.95, "as_percent_of_its_gap": 26, "steps": [{"from_charge": 0, "to_charge": 1, "G₀W₀'s_level_with_the_atoms_held_eV": 1.09, "r²SCAN's_relaxation_energy_eV": 0.86}]}, "(0/−1)": {"r²SCAN's_level_as_percent_of_HSE06's_gap": 47, "G₀W₀'s_level_above_its_valence_band_eV": 3.23, "as_percent_of_its_gap": 44, "steps": [{"from_charge": 0, "to_charge": -1, "G₀W₀'s_level_with_the_atoms_held_eV": 4.9, "r²SCAN's_relaxation_energy_eV": 1.68}]}, "(−1/−2)": {"r²SCAN's_level_as_percent_of_HSE06's_gap": 58, "G₀W₀'s_level_above_its_valence_band_eV": 3.94, "as_percent_of_its_gap": 53, "steps": [{"from_charge": -2, "to_charge": -1, "G₀W₀'s_level_with_the_atoms_held_eV": 3.02, "r²SCAN's_relaxation_energy_eV": 0.92}]}}}}, "HSE06": {"method": {"name": "HSE06 supercell at one k-point, with the atoms relaxed from where r²SCAN left them after a search in PBEsol, and also from where the other hybrid did, and corrected for its size", "program": "Our DFT code, after the semilocal runs in VASP 6.6.1, with our own scripts for the search, the relaxations and the size correction", "known_error": "As it's run here, against 33 measured levels of 4d and 5d metals on a site (21 in Si or Ge), this method was 0.12 eV off on average, or 10% of the gap (32% at worst), and mostly too high, where guessing mid-gap is 26% off. Any that it didn't find in the gap (6) count as at its edge. That passed our mark. The tests of the method as it's run here weren't blind: the calculation, and our rules for which values count, were refined after results on those cases had been seen, though nothing was fitted to them."}, "values": {"host_band_gap_eV": 6.28, "stable_charges": null, "transition_levels": [{"charges": "+1/0", "above_valence_band_eV": 1.45, "below_conduction_band_eV": 4.84}, {"charges": "0/-1", "above_valence_band_eV": 2.94, "below_conduction_band_eV": 3.35}, {"charges": "-1/-2", "above_valence_band_eV": 3.5, "below_conduction_band_eV": 2.79}], "capture_of_a_carrier": {"charge_before": 0, "captures": "electron", "zero_phonon_line_eV": 3.35, "relaxation_energy_eV": 1.97, "mean_phonon_energy_meV": 64, "huang_rhys_factor": 30.8, "classical_barrier_to_nonradiative_capture_eV": 0.24, "emission_peak_if_radiative_eV": 1.37, "emission_width_at_300_K_eV": 0.91}}}, "DD-RSH-CAM": {"method": {"name": "DD-RSH-CAM supercell at one k-point, with the atoms relaxed from where r²SCAN left them after a search in PBEsol, and also from where the other hybrid did, and corrected for its size", "program": "Our DFT code, after the semilocal runs in VASP 6.6.1, with our own scripts for the search, the relaxations and the size correction", "known_error": "As it's run here, against 31 measured levels of 4d and 5d metals on a site (21 in Si or Ge), this method was 0.17 eV off on average, or 13% of the gap (32% at worst), and mostly too high, where guessing mid-gap is 25% off. Any that it didn't find in the gap (6) count as at its edge. That passed our mark. It gave no value for 2 more. The tests of the method as it's run here weren't blind: the calculation, and our rules for which values count, were refined after results on those cases had been seen, though nothing was fitted to them."}, "values": {"host_band_gap_eV": 8.08, "stable_charges": null, "transition_levels": [{"charges": "+1/0", "above_valence_band_eV": 2.81, "below_conduction_band_eV": 5.27}, {"charges": "0/-1", "above_valence_band_eV": 3.89, "below_conduction_band_eV": 4.19}, {"charges": "-1/-2", "above_valence_band_eV": 4.61, "below_conduction_band_eV": 3.47}], "capture_of_a_carrier": {"charge_before": 0, "captures": "electron", "zero_phonon_line_eV": 4.19, "relaxation_energy_eV": 2.18, "mean_phonon_energy_meV": 67, "huang_rhys_factor": 32.5, "classical_barrier_to_nonradiative_capture_eV": 0.46, "emission_width_at_300_K_eV": 0.97}}}}, "formation_energy_from_the_elements_in_mid_gap": {"about": "The guest comes from its element at 0 K, and any atom that it replaces returns to its own, so no compound limits their chemical potentials. The Fermi level is in the middle of HSE06's gap, and each method has its own lowest charge there. The elements have r²SCAN's structures and magnetic orders in each method, but for weak moments and moves worth under 0.05 eV, and any change that r²SCAN found in a larger supercell is added in each. Unless it's noted otherwise, the r²SCAN and rev-vdW-DF2 values are VASP's, shifted by our DFT code's difference from it on single points in r²SCAN. The HSE06 value comes from the same code and supercells as its levels, with no dispersion forces. The rev-vdW-DF2 value comes from single points in VASP on r²SCAN's structures and spins, at each charge within 0.5 eV of the lowest in r²SCAN. HSE06's and rev-vdW-DF2's formation energies haven't been checked against measurements.", "r²SCAN": {"program": "VASP, shifted towards our DFT code", "charge": -1, "energy_eV": 10.28}, "HSE06": {"no_value": "It isn't settled in this method."}, "rev-vdW-DF2": {"program": "VASP, shifted towards our DFT code", "charge": -1, "energy_eV": 9.93}, "agreement": {"on_the_sign": "they agree", "spread_eV": 0.35, "spread_as_percent_of_the_mean_size": 3}}, "explaining_quantities": {"about": "These are for the first supercell, and the charges that came out stable, except those whose energy is only an estimate. Each functional relaxes from the last one's structure, and stops once it's predicted to gain under 8 meV more (16 in r²SCAN, after its first step), so distances may be a few hundredths of an Å off its own minimum, or still the last one's. One k-point can split bonds that should be equal, by as much as 6% for a soft centre in a narrow gap, and so a splitting of that size doesn't show a real distortion. A guest's move off its site may be false too. Orbitals are Kohn–Sham ones at the supercell's one k-point, which misses the band edges, and count from that functional's own valence-band top with no correction for the cell's charge, so they aren't transition levels. The nearest atoms needn't all be bonded.", "host_band_edges_on_r²SCAN's_structure_with_the_mean_potentials_aligned": {"r²SCAN": {"valence_band_top_eV": 0.0, "conduction_band_bottom_eV": 5.12}, "HSE06": {"valence_band_top_eV": -0.83, "conduction_band_bottom_eV": 5.42}}, "host_static_permittivity_in_r²SCAN_principal_values": [11.2, 11.2, 11.2], "r²SCAN": {"moments_and_shares": "within VASP's atomic spheres", "nearest_atoms_of_the_replaced_atom_Å": {"O": [1.77, 1.77, 1.77, 1.77]}, "by_charge": {"+3": {"nearest_atoms_Å": {"O": [1.91, 1.94, 2.02, 2.09, 2.15]}, "guest_off_its_site_Å": 0.58, "largest_move_of_a_host_atom_Å": 0.63, "the_cell's_moment_μB": 1, "moment_on_the_guest_μB": 0.1, "highest_filled_orbital": {"eV": -0.12, "percent_on_the_guest": 1}, "lowest_empty_orbital": {"eV": 0.11, "percent_on_the_guest": 13}}, "+2": {"nearest_atoms_Å": {"O": [1.9, 1.93, 2.16, 2.34]}, "guest_off_its_site_Å": 0.65, "largest_move_of_a_host_atom_Å": 0.6, "the_cell's_moment_μB": 2, "moment_on_the_guest_μB": 0.31, "highest_filled_orbital": {"eV": -0.05, "percent_on_the_guest": 11}, "lowest_empty_orbital": {"eV": 0.31, "percent_on_the_guest": 19}}, "+1": {"nearest_atoms_Å": {"O": [1.92, 1.96, 2.05, 2.15, 2.36]}, "guest_off_its_site_Å": 0.69, "largest_move_of_a_host_atom_Å": 0.55, "the_cell's_moment_μB": 1, "moment_on_the_guest_μB": 0.18, "highest_filled_orbital": {"eV": 0.29, "percent_on_the_guest": 20}, "lowest_empty_orbital": {"eV": 1.21, "percent_on_the_guest": 25}}, "0": {"nearest_atoms_Å": {"O": [1.92, 1.97, 2.08, 2.18]}, "guest_off_its_site_Å": 0.75, "largest_move_of_a_host_atom_Å": 0.49, "the_cell's_moment_μB": 0, "highest_filled_orbital": {"eV": 0.81, "percent_on_the_guest": 23}, "lowest_empty_orbital": {"eV": 2.75, "percent_on_the_guest": 48}}, "-1": {"nearest_atoms_Å": {"O": [1.97, 2.0, 2.24, 2.43]}, "guest_off_its_site_Å": 0.57, "largest_move_of_a_host_atom_Å": 0.49, "the_cell's_moment_μB": 1, "moment_on_the_guest_μB": 0.44, "highest_filled_orbital": {"eV": 1.6, "percent_on_the_guest": 44}, "lowest_empty_orbital": {"eV": 2.46, "percent_on_the_guest": 51}}, "-2": {"nearest_atoms_Å": {"O": [1.99, 2.45, 2.46]}, "guest_off_its_site_Å": 0.6, "largest_move_of_a_host_atom_Å": 0.49, "the_cell's_moment_μB": 0, "highest_filled_orbital": {"eV": 2.23, "percent_on_the_guest": 52}, "lowest_empty_orbital": {"eV": 5.57, "percent_on_the_guest": 1}}}}, "HSE06": {"moments_and_shares": "Hirshfeld's and Voronoi's, in our DFT code", "nearest_atoms_of_the_replaced_atom_Å": {"O": [1.77, 1.77, 1.77, 1.77]}, "by_charge": {"+4": {"is_settled": false, "nearest_atoms_Å": {"O": [1.91, 1.92, 1.98, 2.0]}, "guest_off_its_site_Å": 1.14, "largest_move_of_a_host_atom_Å": 1.43, "the_cell's_moment_μB": 2, "moment_on_the_guest_μB": 0.04, "highest_filled_orbital": {"eV": -0.07, "percent_on_the_guest": 4}, "lowest_empty_orbital": {"eV": 1.97, "percent_on_the_guest": 4}}, "+1": {"is_settled": false, "nearest_atoms_Å": {"O": [1.91, 1.94, 2.02, 2.11]}, "guest_off_its_site_Å": 0.72, "largest_move_of_a_host_atom_Å": 0.58, "the_cell's_moment_μB": 1, "moment_on_the_guest_μB": 0.14, "highest_filled_orbital": {"eV": 0.25, "percent_on_the_guest": 17}, "lowest_empty_orbital": {"eV": 2.36, "percent_on_the_guest": 16}}, "0": {"is_settled": false, "nearest_atoms_Å": {"O": [1.9, 1.94, 2.04, 2.13]}, "guest_off_its_site_Å": 0.76, "largest_move_of_a_host_atom_Å": 0.54, "the_cell's_moment_μB": 0, "highest_filled_orbital": {"eV": 0.87, "percent_on_the_guest": 18}, "lowest_empty_orbital": {"eV": 4.37, "percent_on_the_guest": 42}}, "-1": {"is_settled": false, "nearest_atoms_Å": {"O": [1.96, 1.98, 2.2, 2.43]}, "guest_off_its_site_Å": 0.56, "largest_move_of_a_host_atom_Å": 0.46, "the_cell's_moment_μB": 1, "moment_on_the_guest_μB": 0.49, "highest_filled_orbital": {"eV": 1.76, "percent_on_the_guest": 38}, "lowest_empty_orbital": {"eV": 3.77, "percent_on_the_guest": 48}}, "-2": {"is_settled": false, "nearest_atoms_Å": {"O": [1.98, 2.0, 2.44, 2.46]}, "guest_off_its_site_Å": 0.6, "largest_move_of_a_host_atom_Å": 0.48, "the_cell's_moment_μB": 0, "highest_filled_orbital": {"eV": 2.43, "percent_on_the_guest": 46}, "lowest_empty_orbital": {"eV": 6.74, "percent_on_the_guest": 1}}}}, "DD-RSH-CAM": {"moments_and_shares": "Hirshfeld's and Voronoi's, in our DFT code", "nearest_atoms_of_the_replaced_atom_Å": {"O": [1.76, 1.76, 1.76, 1.76]}, "by_charge": {"+4": {"is_settled": false, "nearest_atoms_Å": {"O": [1.91, 1.91, 1.96, 2.0]}, "guest_off_its_site_Å": 1.14, "largest_move_of_a_host_atom_Å": 1.46, "the_cell's_moment_μB": 2, "moment_on_the_guest_μB": 0.01, "highest_filled_orbital": {"eV": -0.07, "percent_on_the_guest": 5}, "lowest_empty_orbital": {"eV": 4.64, "percent_on_the_guest": 2}}, "+1": {"is_settled": false, "nearest_atoms_Å": {"O": [1.89, 1.92, 2.08]}, "guest_off_its_site_Å": 0.79, "largest_move_of_a_host_atom_Å": 0.59, "the_cell's_moment_μB": 1, "moment_on_the_guest_μB": 0.05, "highest_filled_orbital": {"eV": 0.26, "percent_on_the_guest": 16}, "lowest_empty_orbital": {"eV": 5.06, "percent_on_the_guest": 8}}, "0": {"is_settled": false, "nearest_atoms_Å": {"O": [1.89, 1.93, 2.03, 2.1]}, "guest_off_its_site_Å": 0.77, "largest_move_of_a_host_atom_Å": 0.57, "the_cell's_moment_μB": 0, "highest_filled_orbital": {"eV": 0.92, "percent_on_the_guest": 16}, "lowest_empty_orbital": {"eV": 6.43, "percent_on_the_guest": 43}}, "-1": {"is_settled": false, "nearest_atoms_Å": {"O": [1.97, 1.99, 2.19, 2.46]}, "guest_off_its_site_Å": 0.56, "largest_move_of_a_host_atom_Å": 0.48, "the_cell's_moment_μB": 1, "moment_on_the_guest_μB": 0.52, "highest_filled_orbital": {"eV": 1.73, "percent_on_the_guest": 36}, "lowest_empty_orbital": {"eV": 5.71, "percent_on_the_guest": 50}}, "-2": {"is_settled": false, "nearest_atoms_Å": {"O": [1.99, 2.47, 2.48]}, "guest_off_its_site_Å": 0.58, "largest_move_of_a_host_atom_Å": 0.49, "the_cell's_moment_μB": 0, "highest_filled_orbital": {"eV": 2.67, "percent_on_the_guest": 48}, "lowest_empty_orbital": {"eV": 8.56, "percent_on_the_guest": 1}}}}}, "structure": {"host": {"relaxed_in": "r²SCAN", "relaxed_by": "our DFT code", "cell": {"a": 12.01}, "sites": [["Y", "24c", 0.125, 0, 0.25], ["Al", "16a", 0, 0, 0], ["Al", "24d", 0.375, 0, 0.25], ["O", "96h", 0.0307, 0.0504, 0.649]], "starting_structure": "a measured one from the Crystallography Open Database"}, "defect_in_r²SCAN": {"supercell_vectors_Å": [[6.005, 6.005, -6.005], [6.005, 6.005, 6.005], [6.005, -6.005, -6.005]], "the_16_nearest_atoms_from_the_guest_by_charge_Å": {"+3": [["O", -1.48, 1.2, 0.01], ["O", 1.43, -1.1, -0.69], ["O", -1.08, -1.32, 1.08], ["O", 1.12, 0.47, 1.7], ["O", 0.76, 1.29, -1.54], ["Al", 1.59, -0.28, -2.5], ["O", -0.28, -0.54, -2.94], ["Y", 3.08, -0.18, 0.59], ["Y", -3.1, -0.23, 0.58], ["O", -0.88, -2.81, -1.24], ["Al", 1.48, 2.81, -0.85], ["Y", -1.68, 1.34, -2.55], ["Al", -1.52, -1.7, -2.43], ["O", -2.74, -0.56, -1.83], ["Al", -1.59, 2.98, 0.59], ["O", 0.24, 3.45, 0.22]], "+2": [["O", -1.45, 1.23, 0.04], ["O", 1.47, -1.07, -0.63], ["O", -1.01, -1.32, 1.14], ["O", 0.8, 1.31, -1.52], ["O", 1.27, 0.53, 1.89], ["Al", 1.63, -0.28, -2.45], ["O", -0.22, -0.54, -2.95], ["Y", -3.03, -0.22, 0.65], ["O", -0.82, -2.8, -1.18], ["Y", 3.11, -0.18, 0.67], ["Y", -1.61, 1.34, -2.48], ["Al", -1.45, -1.68, -2.39], ["O", -2.68, -0.55, -1.78], ["Al", 1.52, 2.81, -0.79], ["Al", -1.53, 2.99, 0.66], ["O", 0.29, 3.45, 0.29]], "+1": [["O", -1.5, 1.21, 0.04], ["O", 1.49, -1.1, -0.64], ["O", -1.06, -1.32, 1.16], ["O", 0.79, 1.31, -1.51], ["O", 1.26, 0.52, 1.92], ["Al", 1.61, -0.3, -2.4], ["O", -0.25, -0.56, -2.91], ["Y", -3.04, -0.2, 0.7], ["Y", 3.06, -0.22, 0.71], ["O", -0.86, -2.82, -1.15], ["Y", -1.64, 1.34, -2.39], ["Al", 1.49, 2.79, -0.75], ["Al", -1.49, -1.69, -2.35], ["O", -2.72, -0.58, -1.75], ["Al", -1.59, 2.93, 0.7], ["O", 0.25, 3.43, 0.32]], "0": [["O", -1.49, 1.21, 0.08], ["O", 1.51, -1.1, -0.6], ["O", -1.05, -1.34, 1.2], ["O", 0.81, 1.33, -1.52], ["O", 1.37, 0.55, 2.04], ["Al", 1.63, -0.31, -2.35], ["O", -0.22, -0.58, -2.91], ["Y", -3.0, -0.2, 0.75], ["Y", -1.6, 1.32, -2.32], ["Y", 3.01, -0.19, 0.82], ["O", -0.83, -2.83, -1.1], ["Al", -1.45, -1.7, -2.3], ["O", -2.69, -0.59, -1.71], ["Al", 1.51, 2.79, -0.7], ["Al", -1.56, 2.92, 0.76], ["O", 0.28, 3.42, 0.38]], "-1": [["O", -1.48, 1.3, -0.11], ["O", 1.55, -0.99, -0.79], ["O", -1.23, -1.4, 1.24], ["O", 1.38, 0.65, 1.89], ["O", 0.94, 1.62, -2.02], ["Al", 1.63, -0.16, -2.51], ["Y", -2.98, -0.13, 0.59], ["Y", 3.01, -0.1, 0.63], ["O", -0.21, -0.49, -3.05], ["O", -0.85, -2.74, -1.22], ["Y", -1.52, 1.4, -2.43], ["Al", -1.45, -1.61, -2.43], ["O", -2.69, -0.5, -1.86], ["Al", 1.53, 2.89, -0.93], ["Al", -1.55, 2.99, 0.58], ["Al", -1.47, -3.12, 0.56]], "-2": [["O", -1.52, 1.28, -0.13], ["O", 1.53, -1.02, -0.8], ["O", 1.38, 0.6, 1.93], ["O", -1.37, -1.51, 1.38], ["O", 0.98, 1.62, -2.11], ["Al", 1.61, -0.2, -2.49], ["Y", -2.94, -0.2, 0.62], ["Y", 2.97, -0.15, 0.63], ["Y", -1.48, 1.34, -2.38], ["O", -0.23, -0.56, -3.07], ["O", -0.88, -2.8, -1.18], ["Al", -1.45, -1.66, -2.4], ["O", -2.71, -0.56, -1.87], ["Al", 1.51, 2.83, -0.93], ["Al", -1.57, 2.94, 0.58], ["O", 0.28, 3.44, 0.18]]}}}, "notes": {"on all the methods": ["Charges from +4 to −2 were calculated, in a supercell of 80 atoms whose images lie 10.4 Å apart. There, at one mean-value k-point, away from Γ, VASP relaxed 108 defect structures with PBEsol, and then, with r²SCAN, the best at each charge that the defect held. A relaxation stops, often at its first step in the second functional, once it is predicted to gain under 4 meV more in the first or 8 meV in the second (16 after its first step), and that gain is counted. One that runs out of steps may have up to 50 meV left. The size correction (after Kumagai and Oba) uses a static permittivity of 11.2. Of the structures in PBEsol, 48 began from random distortions on the reported site, at charges of +3, +2, +1, 0, −1 and −2. Where PBEsol left other forms near the best there, the lowest few were relaxed in r²SCAN too. Last, eight in PBEsol began from the best structure of a nearby charge. That stage found no clearly lower state that is counted. Each of two sites of Al had its own search through the charges. The numbers here are for the site Al2, on which the defect costs least in r²SCAN, to within 0.1 eV, in mid-gap.", "With r²SCAN, VASP also ran the states that are stable or nearly so in a larger supercell, of 160 atoms whose images lie 12.0 Å apart, but at a charge of +3, a carrier that was held in the first cell didn't stay localised there by our test, which can be too strict. So they all keep the first cell's energies, of which that state's is less sure than usual.", "The levels on the other site are only for information, and are from r²SCAN's energies, counted from HSE06's valence-band top. On Al1 it costs 0.03 eV more in mid-gap, and has (+2/+1) at 1.93 eV; (+1/0) at 2.57 eV; (0/−1) at 3.61 eV; (−1/−2) at 4.33 eV.", "An electron that might trap itself beside it wasn't sought.", "Only the nearest neighbours are listed, so longer bonds may be left out.", "An element's sites are numbered in the order in which the structure lists them.", "Every value leaves out spin–orbit coupling, which in r²SCAN hardly changes the host's gap. It is strong in the 5d shell of Au, so any level or spin that involves that shell is less sure.", "The host was relaxed with its symmetry kept. On a coarser k-mesh that both codes took, VASP's gap with the supercell's PAW files differs from our DFT code's in HSE06 by +0.012 eV (+0.2%).", "DD-RSH-CAM's share of exact exchange comes from the electronic permittivity in r²SCAN, and wasn't made self-consistent. Fitted to the screening in the random-phase approximation on r²SCAN's bands, its inverse range is 1.45 Å⁻¹.", "The search can still miss a lower structure. In 91 settled defects of a random sample, twelve further random starting structures at each charge that they held lowered the least energy at some Fermi level by over 0.1 eV in 11, in r²SCAN's first supercell. The median of those falls was 0.4 eV (17% of the gap), and the largest 1.9 eV. Counting unstable charges too, 27 of 424 states fell by over 0.1 eV. This record's values include no such further random structures.", "To scale any error here, 0.1 eV is 1.6% of this crystal's gap in HSE06. The tests and other runs of ours that the methods' notes cite mostly used earlier builds of the programs."], "on r²SCAN": ["Aligned by the mean electrostatic potential, HSE06's valence-band top lies 0.83 eV below r²SCAN's, and its conduction-band bottom 0.31 eV above r²SCAN's, whose gap is 5.12 eV with the supercell's settings. Unless it is said below, a deep level stays put while those edges move, so its depth changes by that edge's shift.", "At a charge of 0, it has 4 O at 1.92 to 2.18 Å, where Al had 4 O at 1.77 Å (of which 1 O is now 2.52 Å away), and lies 0.7 Å off the site. At a charge of −1, with one unpaired electron and 68% of the atoms' spin on one Au and one O, it has 3 O at 1.97 to 2.24 Å, where Al had 4 O at 1.77 Å (of which 1 O is now 2.43 Å away), and lies 0.6 Å off the site. At a charge of +1, with one unpaired electron and 54% of the atoms' spin on one O, it has 4 O at 1.92 to 2.15 Å, where Al had 4 O at 1.77 Å (of which 1 O is now 2.36 Å away), and lies 0.7 Å off the site. At a charge of +2, with two unpaired electrons and 47% of the atoms' spin on one O and one Au, it has 4 O at 1.90 to 2.16 Å, where Al had 4 O at 1.77 Å (of which 1 O is now 2.34 Å away), and lies 0.6 Å off the site. At a charge of −2, it has 2 O at 2.00 Å, where Al had 4 O at 1.77 Å (of which 2 O are now 2.45 Å away), and lies 0.6 Å off the site.", "At a charge of 0 the defect can capture an electron from the conduction-band bottom, which frees 3.29 eV. The atoms then move, by 3.7 amu^½ Å in mass-weighted distance, and give 1.67 eV to phonons, so the emission peaks at 1.61 eV. Of that relaxation, 0.41 eV is the correction for the cell's size, mostly for the ions' polarisation beyond it. The motion and its forces are only those within the cell. By the forces that set off that motion, the phonons' mean energy is 59 meV, and so the Huang–Rhys factor is 29. That makes the band 0.74 eV wide at half its height in the cold, and 0.82 eV at 300 K. The two states' parabolas cross 0.39 eV up, which is the classical barrier to capture without light. Any error in HSE06's gap passes into these energies. Stiff modes rule the phonons' mean energy, so the Huang–Rhys factor is a lower bound. This isn't the light of a transition within Au's own d or f shells, which wasn't calculated. The electron is taken from its band's edge, though by this method it first traps itself in this crystal, by perhaps 0.25 eV, which would lower the zero-phonon line by as much. In our tests of an earlier version of this method in GaN, emission peaks were 0.15 to 0.9 eV too low, or 4 to 26% of its gap.", "Where Au has a partly filled d or f shell, its levels are less sure, since r²SCAN misplaces such a shell. That near the valence-band top, and at so high a charge, (+3/+2) may not lie in the gap at all, given the error of the correction for the cell's size.", "These numbers aren't settled, and are only for information.", "O₂ is taken as no richer than at 1000 K and 1 bar, and all else is at 0 K. With the Fermi level less than 1.16 eV below the conduction-band bottom its energy is below zero, so it would form until it had pushed the Fermi level back.", "The size correction reaches 1.6 eV, so the energy at a charge of +3 is less sure. The level (+3/+2) lies inside r²SCAN's own valence band, and would leave the gap if it moved with that edge to HSE06's. The level (+2/+1) lies inside r²SCAN's own valence band, and would leave the gap if it moved with that edge to HSE06's. By this method, the last hole at a charge of +3 and +2 is bound hardly more deeply, if at all, than one that traps itself in the perfect crystal, which gains 0.66 eV with its self-interaction avoided. So it may belong or pass to the host, and those charges may not be stable. Its structure at a charge of +3 isn't described here, and may differ by bonds that are broken or made. HSE06 often makes so wide a gap too narrow, by a few tenths of an eV or, in the widest, by over 2 eV, so levels may lie further from one edge or both than is given, and one just inside the true gap may be missed. The edges' error also passes into the formation energies of charged states, and of those with a shallow or localised carrier.", "The chemical potentials rest on energies at 0 K in r²SCAN, by our DFT code, of the elements, the host and any competing phases, each relaxed within its symmetry and searched for lower magnetic states in small cells. Those phases were picked from lists of known and predicted crystals by earlier calculations and learned potentials' estimates, so one may have been missed. Unmeasured cells that seem to be only the host with a little of the guest weren't counted."], "on HSE06": ["Our DFT code then relaxed the perfect cell and eight of the defect's structures in HSE06, on the same lattice. The perfect cell's atoms moved by up to 0.01 Å, which gained 0.02 eV, and the defect's structures were given the same moves beforehand. The valence-band top and the gap of 6.28 eV are HSE06's by our DFT code for the crystal's own cell, whose atoms were relaxed likewise, but on a k-mesh and with its symmetry kept. That widened the gap by 0.03 eV.", "A charge of +4 isn't counted, since its last carriers may belong to the host, and stay near the defect only in so small a cell. But it may be a real state of the defect.", "At each structure's end our DFT code searched for a lower electronic state, with the net spin free. The atoms were held in that search, so it can miss a state that is lower only once they have moved. For the states that count it found none more than 0.03 eV lower.", "At a charge of +2 the defect was also relaxed from the structure and spin that it has in DD-RSH-CAM, which gave no clearly lower state that it holds tightly.", "As the Fermi level rises through the gap, the defect's charge seems to go from +4 to +1, then 0, then −1, then −2. (+4/+1) isn't settled, and came out 0.32 eV above the valence-band top and 5.96 eV below the conduction-band bottom. It takes more than one electron at once (negative U), and there the charge +3 lies 0.74 eV higher and +2 lies 0.09 eV higher. (+1/0) lies 1.45 eV above the valence-band top and 4.84 eV below the conduction-band bottom. (0/−1) lies 2.94 eV above the valence-band top and 3.35 eV below the conduction-band bottom. (−1/−2) lies 3.50 eV above the valence-band top and 2.79 eV below the conduction-band bottom.", "Counting from the valence-band top, the study from r²SCAN's energies, in HSE06's gap of 6.25 eV on r²SCAN's structure, has (+3/+2) at 0.00 eV; (+2/+1) at 0.68 eV; (+1/0) at 1.64 eV; (0/−1) at 2.97 eV; (−1/−2) at 3.62 eV.", "At a charge of 0, it has 4 O at 1.90 to 2.13 Å, where Al had 4 O at 1.77 Å (of which 1 O is now 2.54 Å away), and lies 0.8 Å off the site. At a charge of +1, with one unpaired electron and 64% of the atoms' spin on one O, it has 4 O at 1.91 to 2.11 Å, where Al had 4 O at 1.77 Å (of which 1 O is now 2.42 Å away), and lies 0.7 Å off the site. At a charge of −1, with one unpaired electron and 69% of the atoms' spin on one Au and one O, it has 3 O at 1.96 to 2.20 Å, where Al had 4 O at 1.77 Å (of which 1 O is now 2.43 Å away), and lies 0.6 Å off the site. At a charge of −2, it has 2 O at 1.99 Å, where Al had 4 O at 1.77 Å (of which 2 O are now 2.45 Å away), and lies 0.6 Å off the site. At a charge of +4, with two unpaired electrons and 78% of the atoms' spin on three O, it has 4 O at 1.91 to 2.00 Å, where Al had 4 O at 1.77 Å (of which 1 O is now 2.50 Å away), and lies 1.1 Å off the site, and one O atom has moved 1.4 Å towards the defect's site, and two O have formed a bond of 1.30 Å.", "The defect's own relaxation in HSE06 gained 0.16 eV at +4, 0.29 eV at +3, 0.11 eV at +2, 0.06 eV at +1, 0.05 eV at 0, 0.03 eV at −1 and 0.01 eV at −2.", "At a charge of 0 the defect can capture an electron from the conduction-band bottom, which frees 3.35 eV. The atoms then move, by 4.1 amu^½ Å in mass-weighted distance, and give 1.97 eV to phonons, so the emission peaks at 1.37 eV. Of that relaxation, 0.43 eV is the correction for the cell's size, mostly for the ions' polarisation beyond it. The motion and its forces are only those within the cell. By the forces that set off that motion, the phonons' mean energy is 64 meV, and so the Huang–Rhys factor is 31. That makes the band 0.84 eV wide at half its height in the cold, and 0.91 eV at 300 K. The two states' parabolas cross 0.24 eV up, which is the classical barrier to capture without light. Any error in HSE06's gap passes into these energies. Stiff modes rule the phonons' mean energy, so the Huang–Rhys factor is a lower bound. This isn't the light of a transition within Au's own d or f shells, which wasn't calculated. This hybrid's light, as it's calculated here, wasn't checked against measurement.", "Where Au has a partly filled d or f shell, its levels are less sure, since its starting structures and spins come from semilocal functionals, and a hybrid too can misplace such a shell.", "HSE06 often makes so wide a gap too narrow, by a few tenths of an eV or, in the widest, by over 2 eV, so levels may lie further from one edge or both than is given, and one just inside the true gap may be missed.", "The search can miss holes that are trapped on separate anions, and the hybrid was given a further start for them only where its notes say so, on one choice of atoms. So a state with several holes may lie lower than any here, by some tenths of an eV or more, which would move or add levels on the valence band's side."], "on DD-RSH-CAM": ["Our DFT code then relaxed the perfect cell and eight of the defect's structures in DD-RSH-CAM, on the same lattice. The perfect cell's atoms moved by up to 0.02 Å, which gained 0.08 eV, and the defect's structures were given the same moves beforehand. The valence-band top and the gap of 8.08 eV are DD-RSH-CAM's by our DFT code for the crystal's own cell, whose atoms were relaxed likewise, but on a k-mesh and with its symmetry kept. That widened the gap by 0.01 eV. DD-RSH-CAM's share of exact exchange falls from 100% at short range to 29% at long range, which is the inverse of the crystal's electronic permittivity, and is half way between at 0.3 Å.", "A charge of +4 isn't counted, since its last carriers may belong to the host, and stay near the defect only in so small a cell. But it may be a real state of the defect.", "At each structure's end our DFT code searched for a lower electronic state, with the net spin free. The atoms were held in that search, so it can miss a state that is lower only once they have moved. For the states that count it found none more than 0.03 eV lower.", "At a charge of +2 the defect was also relaxed from the structure and spin that it has in HSE06, which gave no clearly lower state that it holds tightly.", "As the Fermi level rises through the gap, the defect's charge seems to go from +4 to +1, then 0, then −1, then −2. (+4/+1) isn't settled, and came out 1.57 eV above the valence-band top and 6.51 eV below the conduction-band bottom. It takes more than one electron at once (negative U), and there the charge +3 lies 1.45 eV higher and +2 lies 0.24 eV higher. (+1/0) lies 2.81 eV above the valence-band top and 5.27 eV below the conduction-band bottom. (0/−1) lies 3.89 eV above the valence-band top and 4.19 eV below the conduction-band bottom. (−1/−2) lies 4.61 eV above the valence-band top and 3.47 eV below the conduction-band bottom.", "Counting from the valence-band top, the study from r²SCAN's energies, in HSE06's gap of 6.3 eV, has (+3/+2) at 0.00 eV; (+2/+1) at 0.68 eV; (+1/0) at 1.64 eV; (0/−1) at 2.97 eV; (−1/−2) at 3.62 eV. That puts (+3/+2) 6.25 eV, (+2/+1) 5.57 eV, (+1/0) 4.61 eV, (0/−1) 3.29 eV and (−1/−2) 2.63 eV below HSE06's conduction-band bottom.", "At a charge of 0, it has 4 O at 1.89 to 2.10 Å, where Al had 4 O at 1.76 Å (of which 1 O is now 2.58 Å away), and lies 0.8 Å off the site. At a charge of +1, with one unpaired electron and 80% of the atoms' spin on one O, it has 4 O at 1.89 to 2.08 Å, where Al had 4 O at 1.76 Å (of which 1 O is now 2.58 Å away), and lies 0.8 Å off the site. At a charge of −1, with one unpaired electron and 73% of the atoms' spin on one Au and one O, it has 3 O at 1.97 to 2.19 Å, where Al had 4 O at 1.76 Å (of which 1 O is now 2.46 Å away), and lies 0.6 Å off the site. At a charge of −2, it has 2 O at 2.00 Å, where Al had 4 O at 1.76 Å (of which 2 O are now 2.47 Å away), and lies 0.6 Å off the site. At a charge of +4, with two unpaired electrons and 87% of the atoms' spin on three O, it has 4 O at 1.91 to 2.00 Å, where Al had 4 O at 1.76 Å (of which 1 O is now 2.49 Å away), and lies 1.1 Å off the site, and one O atom has moved 1.5 Å towards the defect's site, and two O have formed a bond of 1.27 Å.", "The defect's own relaxation in DD-RSH-CAM gained 0.43 eV at +4, 0.89 eV at +3, 0.51 eV at +2, 0.23 eV at +1, 0.10 eV at 0, 0.04 eV at −1 and 0.03 eV at −2.", "At a charge of 0 the defect can capture an electron from the conduction-band bottom, which frees 4.19 eV. Of that relaxation, 0.45 eV is the correction for the cell's size, mostly for the ions' polarisation beyond it. The motion and its forces are only those within the cell. By the forces that set off that motion, the phonons' mean energy is 67 meV, and so the Huang–Rhys factor is 33. That makes the band 0.90 eV wide at half its height in the cold, and 0.97 eV at 300 K. The two states' parabolas cross 0.46 eV up, which is the classical barrier to capture without light. Any error in DD-RSH-CAM's gap passes into these energies. Stiff modes rule the phonons' mean energy, so the Huang–Rhys factor is a lower bound. This isn't the light of a transition within Au's own d or f shells, which wasn't calculated. This hybrid's light, as it's calculated here, wasn't checked against measurement.", "Where Au has a partly filled d or f shell, its levels are less sure, since its starting structures and spins come from semilocal functionals, and a hybrid too can misplace such a shell.", "In our tests on oxides of Zn, Cd or main-group metals, DD-RSH-CAM's gap was usually wider than the measured one, in nine of them by 0.7 eV on average. So this gap may be too wide, and levels may lie nearer one edge or both than is given.", "The search can miss holes that are trapped on separate anions, and the hybrid was given a further start for them only where its notes say so, on one choice of atoms. So a state with several holes may lie lower than any here, by some tenths of an eV or more, which would move or add levels on the valence band's side.", "No charge more positive than +4 was calculated, though it may reach one, so a level may be missing, and the formation energy too high."]}, "run_times": ["HSE06 single point, with a search for lower states, in our DFT code, 2 runs (80 atoms): 205 to 220 s each on 8 vCPUs (AMD EPYC).", "HSE06 relaxation, with a search for lower states, in our DFT code, 9 runs (80 atoms): 130 to 3,065 s each on 8 vCPUs (AMD EPYC, Intel Xeon).", "HSE06 band edges of the host in our DFT code (80 atoms): 66 s on 16 vCPUs (AMD EPYC).", "HSE06 relaxation of the host's own cell in our DFT code (80 atoms): 94 s on 8 vCPUs (AMD EPYC).", "HSE06 band edges of the host in our DFT code (80 atoms): 434 s on 8 vCPUs (Intel Xeon).", "DD-RSH-CAM single point, with a search for lower states, in our DFT code, 2 runs (80 atoms): 325 to 620 s each on 8 vCPUs (AMD EPYC, Intel Xeon).", "DD-RSH-CAM relaxation, with a search for lower states, in our DFT code, 9 runs (80 atoms): 237 to 15,484 s each on 8 vCPUs (AMD EPYC, Intel Xeon).", "DD-RSH-CAM band edges of the host in our DFT code (80 atoms): 80 s on 16 vCPUs (AMD EPYC).", "DD-RSH-CAM relaxation of the host's own cell in our DFT code (80 atoms): 570 s on 8 vCPUs (Intel Xeon).", "DD-RSH-CAM band edges of the host in our DFT code (80 atoms): 540 s on 8 vCPUs (Intel Xeon).", "HSE06 single point of a reference in our DFT code, 2 runs (1 atoms): 11 to 15 s each on 8 vCPUs (AMD EPYC).", "r²SCAN single point, with a search for lower states, in our DFT code, 7 runs (80 atoms): 35 to 309 s each on 8 vCPUs (AMD EPYC, Intel Xeon).", "r²SCAN single point of a reference in our DFT code, 2 runs (1 atoms): 3 to 7 s each on 8 vCPUs (AMD EPYC, Intel Xeon).", "G₀W₀ of the host in our DFT code (80 atoms): 156 s on 16 vCPUs (Intel Xeon).", "G₀W₀ of a doped supercell in our DFT code, 2 runs (80 atoms): 65 to 66 s each on 16 vCPUs (AMD EPYC)."]}